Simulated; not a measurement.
{"formula": "Sr2AuP", "space_group": "P2_1/m", "property": "Seebeck coefficient against doping and temperature", "of": {"carriers": "holes"}, "method": {"name": "Boltzmann equation at a constant relaxation time, on r²SCAN's bands with spin–orbit coupling and without rVV10", "program": "The DFT code and BoltzTraP2 26.3.1", "known_error": "In our tests on 18 doped crystals with gaps under 1 eV in r²SCAN, it missed 76 measured coefficients by 24 μV/K in the median, and nine in ten by under 100."}, "notes": ["BoltzTraP2 interpolated the bands from 560 k-points that symmetry leaves distinct, and misses further points near the edges by about 1 meV.", "Each mass is that of one parabolic band with as many holes and the same conductivity or Seebeck coefficient. Those are of the holes alone, and count the undoped crystal's own among them.", "The values without an axis are for grains of all orientations side by side. In so low a symmetry the axes are the conductivity's principal ones, which are found anew at each doping and temperature.", "While one sign of carrier conducts, the coefficient depends on how the relaxation time changes with energy, and not on its length. The second set of values has scattering in proportion to the density of states, which in doped crystals missed measurements by more, nearly always falling short, and sometimes had the wrong sign.", "Doping only moves the Fermi level in the static crystal's bands, which is crude at 10²¹ per cm³. Phonon drag and polarons are left out, and whether the crystal can be so doped or so heated isn't calculated."], "caution": "Some of these results are doubtful; see the notes after them.", "values": {"net_doping_per_cm3": [1e+18, 1e+19, 1e+20, 1e+21], "seebeck_coefficient_microvolt_per_K": {"300 K": [560, 365, 193, 96], "600 K": [704, 506, 315, 154], "900 K": [263, 558, 373, 188]}, "seebeck_coefficient_with_scattering_by_density_of_states_microvolt_per_K": {"300 K": [467, 272, 100, 15], "600 K": [587, 392, 202, 68], "900 K": [-266, 430, 276, 115]}, "seebeck_coefficient_by_axis_microvolt_per_K": {"best conducting": {"300 K": [563, 368, 194, 78], "600 K": [686, 489, 296, 127], "900 K": [-5, 522, 346, 216]}, "second": {"300 K": [551, 355, 202, 123], "600 K": [736, 538, 348, 185], "900 K": [585, 598, 404, 158]}, "third": {"300 K": [566, 370, 183, 90], "600 K": [693, 496, 305, 149], "900 K": [504, 558, 367, 184]}}, "conductivity_over_relaxation_time_1e18_per_ohm_m_s": {"300 K": [0.031, 0.3, 2.8, 21], "600 K": [0.023, 0.23, 2.2, 19], "900 K": [0.033, 0.19, 1.8, 16]}, "conductivity_over_relaxation_time_by_axis_1e18_per_ohm_m_s": {"best conducting": {"300 K": [0.042, 0.41, 3.9, 28], "600 K": [0.03, 0.3, 2.9, 22], "900 K": [0.051, 0.22, 2.1, 20]}, "second": {"300 K": [0.025, 0.25, 2.3, 21], "600 K": [0.022, 0.22, 2.2, 21], "900 K": [0.028, 0.21, 2.1, 18]}, "third": {"300 K": [0.025, 0.25, 2.3, 15], "600 K": [0.017, 0.17, 1.7, 13], "900 K": [0.019, 0.13, 1.3, 12]}}, "undoped_seebeck_coefficient_microvolt_per_K": {"600 K": -424, "900 K": -294}, "undoped_seebeck_coefficient_with_scattering_by_density_of_states_microvolt_per_K": {"600 K": -744, "900 K": -521}, "undoped_seebeck_coefficient_by_axis_microvolt_per_K": {"best conducting": {"600 K": -637, "900 K": -463}, "second": {"600 K": 98, "900 K": 133}, "third": {"600 K": 128, "900 K": 11}}, "undoped_conductivity_over_relaxation_time_1e18_per_ohm_m_s": {"600 K": 0.0008, "900 K": 0.035}, "undoped_conductivity_over_relaxation_time_by_axis_1e18_per_ohm_m_s": {"best conducting": {"600 K": 0.0017, "900 K": 0.072}, "second": {"600 K": 0.00039, "900 K": 0.019}, "third": {"600 K": 0.0003, "900 K": 0.014}}, "undoped_carriers_of_each_sign_per_cm3": {"600 K": 9000000000000000.0, "900 K": 4.9e+17}, "fermi_level_below_the_valence_band_top_eV": {"300 K": [-0.1, -0.04, 0.04, 0.15], "600 K": [-0.28, -0.16, -0.03, 0.12], "900 K": [-0.47, -0.31, -0.12, 0.08]}, "conductivity_mass_in_electron_masses": {"300 K": [0.92, 0.93, 0.99, 1.3], "600 K": [1.2, 1.2, 1.3, 1.5], "900 K": [1.5, 1.5, 1.5, 1.7]}, "seebeck_mass_in_electron_masses": {"300 K": [1.7, 1.7, 1.9, 3.4], "600 K": [2.6, 2.6, 2.7, 3.2], "900 K": [2.8, 2.8, 2.8, 2.9]}, "highest_power_factor_over_relaxation_time_1e10_W_per_m_K2_s": {"300 K": 19, "600 K": 44, "900 K": 58}, "doping_at_that_power_factor_per_cm3": {"300 K": 1e+21, "600 K": 1e+21, "900 K": 1e+21}, "seebeck_coefficient_at_that_power_factor_microvolt_per_K": {"300 K": 96, "600 K": 154, "900 K": 188}, "with_a_coefficient_of_at_least_100_microvolt_per_K": {"highest_power_factor_over_relaxation_time_1e10_W_per_m_K2_s": {"300 K": 18}, "doping_at_that_power_factor_per_cm3": {"300 K": 8e+20}, "seebeck_coefficient_at_that_power_factor_microvolt_per_K": {"300 K": 101}}, "gap_of_these_bands_eV": 0.98}, "structure": {"cell": {"a": 6.126, "b": 4.659, "c": 8.18, "beta": 109.82}, "sites": [["Sr", "2e", 0.2263, 0.25, 0.4338], ["Sr", "2e", 0.2398, 0.25, 0.9323], ["Au", "2e", 0.6841, 0.25, 0.7945], ["P", "2e", 0.6745, 0.25, 0.295]], "relaxed_in": "r²SCAN+rVV10", "starting_structure": "a calculated one from the Alexandria database"}, "ground_state": {"method": "r²SCAN+rVV10", "program": "dft", "energy_above_hull_meV_per_atom": 37, "magnetic_order": "none"}, "notes_on_the_results": {"notes": ["The undoped crystal's own electrons and holes change the coefficient by 10 μV/K or more up to 10¹⁹ per cm³ at 900 K, and the second set's often at heavier doping and lower temperature too. Those values hang on the gap, and on giving electrons and holes the same relaxation time. r²SCAN usually makes a gap too narrow. HSE06 gives these bands a gap of 1.18 eV.", "The bands have a gap of 0.98 eV, against a gap of 1.01 eV without spin–orbit coupling.", "Within 0.3 eV of their top, the valence bands have maxima at a point near k = (0.14, 0, 0.42) (2 valleys), at a point near k = (0.42, 0, −0.69) (2 valleys, 0.06 eV lower) and at a point near k = (0, 0.11, 0.5) (2 valleys, 0.16 eV lower). Here k is in the reciprocal axes of the conventional cell. Valleys with a barrier of under 15 meV between them count as one.", "The undoped values hang on the gap, and the coefficient above all on the assumption that electrons and holes have the same relaxation time. At 600 K they hold only for a perfect crystal, since a real one's defects can outnumber so few carriers. At 300 K the gap is too wide for the sums to give them.", "The highest power factor is sought among the dopings of 10¹⁷ to 10²¹ per cm³ that give the coefficient the carriers' own sign, and leave the Fermi level within 0.5 eV of the gap. At 300, 600 and 900 K it is still rising at one of those limits. At 300 K its coefficient is under 100 μV/K in size, so the carriers' own conduction of heat would leave a poor thermoelectric.", "The remaining notes are on the crystal's structure and ground state.", "An estimate puts this formula's other structure higher. It rests on a stored DFT result in the DFT code's r²SCAN, shifted by a fit to the scale of the DFT code's r²SCAN+rVV10. Only the shift depends on a structure that a learned potential relaxed.", "At its size, the gap in r²SCAN+rVV10 is typically 20 to 40% too narrow, by our tests, and can be under half the real one."]}, "run_times": {"this_property": ["r²SCAN single point, 2 runs (8 atoms): 10 s (40 k-points) and 15 s (200 k-points) on 4 vCPUs (AMD EPYC).", "r²SCAN single point with band energies, 4 runs (8 atoms, 40 k-points): from 8 s (bands at 35 k-points) to 22 s (bands at 108 k-points) on 4 vCPUs (AMD EPYC), summing to 56 s.", "r²SCAN+SOC single point with band energies, 4 runs (8 atoms, 40 k-points): from 19 s (bands at 83 k-points) to 32 s (bands at 185 k-points) on 16 vCPUs (Intel Xeon), summing to 1.8 min.", "BoltzTraP2, band interpolation and Boltzmann transport (8 atoms, 10 bands, 560 irreducible k-points): 31 s on 4 vCPUs (AMD EPYC).", "BoltzTraP2, band interpolation and search for valleys (8 atoms, 10 bands, 560 irreducible k-points): 22 s on 4 vCPUs (AMD EPYC).", "Together these used 38 vCPU-minutes."]}}